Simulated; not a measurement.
{"formula": "Ca2BiO2(AsO4)", "space_group": "Cmc2_1", "property": "point defect", "of": {"defect": "N on O's site", "site": ["O", "4a", 0, 0.1823, 0.7599]}, "method": {"name": "HSE06 supercell at one k-point, with the atoms held where r²SCAN left them after a search in PBEsol, and corrected for its size", "program": "VASP 6.6.1, with our DFT code for the band gap and the permittivities, and pydefect 0.10.1 for the correction", "known_error": "Only two deep acceptors' levels were checked, which were 0.06 and 0.13 eV deeper than measured; it binds localised holes less deeply than our study in r²SCAN, by up to 2 eV in the widest gaps."}, "notes": ["Only the nearest neighbours are listed, so longer bonds may be left out.", "The remaining notes are on the crystal's structure and ground state.", "With spin–orbit coupling a gap in r²SCAN is usually too narrow, so it needn't be nearer the real one than the gap without."], "caution": "Some of these results are doubtful; see the notes after them.", "structure": {"cell": {"a": 8.872, "b": 11.927, "c": 5.553}, "sites": [["Ca", "8b", 0.1973, 0.1061, 0], ["Bi", "4a", 0, 0.4099, 0.0096], ["As", "4a", 0, 0.1821, 0.4561], ["O", "4a", 0, 0.0522, 0.3276], ["O", "4a", 0, 0.1823, 0.7599], ["O", "8b", 0.1523, 0.4977, 0.7498], ["O", "8b", 0.1566, 0.2447, 0.344]], "relaxed_in": "r²SCAN", "starting_structure": "a measured one from the Crystallography Open Database"}, "values": {"host_band_gap_eV": 4.53, "stable_charges": [1, 0, -1], "transition_levels": [{"charges": "+1/0", "above_valence_band_eV": 0.53, "below_conduction_band_eV": 4.0}, {"charges": "0/-1", "above_valence_band_eV": 1.51, "below_conduction_band_eV": 3.02}]}, "ground_state": {"method": "r²SCAN", "program": "our DFT code", "energy_above_hull_meV_per_atom": 0, "magnetic_order": "none"}, "notes_on_the_results": {"notes": ["Charges from +1 to −1 were calculated, in a supercell of 80 atoms whose images lie 10.5 Å apart. There, at one mean-value k-point, away from Γ, VASP relaxed eleven defect structures with PBEsol, and then, with r²SCAN, the best at each charge that the defect held. A relaxation stops, often at its first step in the second functional, once it is predicted to gain under 4 meV more in the first or 8 meV in the second, and that gain is counted. One that runs out of steps may have up to 50 meV left. The size correction (after Kumagai and Oba) uses a static permittivity of 9.8 to 14.9 by axis. Of three sites it is on the one that is lowest at a charge of −1, by 0.07 and 0.65 eV in PBEsol. Its other charges were started only there, and on another site its levels may differ. Of the four sites that O has, only three were calculated.", "VASP then ran HSE06 on four of the defect's structures and on the perfect cell, with the atoms held. Those are the states that were stable in r²SCAN or might become so, and the hybrid hasn't tested any other charge. The valence-band top is the perfect cell's highest level, moved by r²SCAN's step from its k-point to the true top, and the gap of 4.5 eV is HSE06's by our DFT code. These values leave out spin–orbit coupling, which narrows the ground state's gap by 0.35 eV.", "As the Fermi level rises through the gap, the defect's charge goes from +1 to 0, then −1. (+1/0) lies 0.53 eV above the valence-band top and 4.00 eV below the conduction-band bottom. (0/−1) lies 1.51 eV above the valence-band top and 3.02 eV below the conduction-band bottom.", "Counting from the valence-band top, the study from r²SCAN's energies, in the same gap, has (+1/0) unsettled at 0.34 eV; (0/−1) at 1.77 eV. That study's energy at a charge of 0 isn't plain r²SCAN's, whose self-interaction tends to spread a carrier. The trapped hole's energy is taken from its orbital, as calculated in the same structure without that carrier.", "At a charge of −1, it has 1 As at 1.71 Å and 2 Ca at 2.38 Å, where O had 1 As at 1.69 Å and 2 Ca at 2.38 Å. At a charge of 0, with one unpaired electron and 74% of the atoms' spin on one N, it has 1 As at 1.75 Å and 2 Ca at 2.41 Å, where O had 1 As at 1.69 Å and 2 Ca at 2.38 Å. At a charge of +1, it has 1 As at 1.83 Å, 1 Bi at 2.28 Å and 2 Ca at 2.54 Å, where O had 1 As at 1.69 Å and 2 Ca at 2.38 Å, and lies 0.6 Å off the site.", "With self-interaction taken out, the study in r²SCAN traps a hole 1.77 eV from the valence-band top, at a charge of 0. Methods can differ by half an eV or more on such a carrier, even on one structure.", "In the study in r²SCAN, the last hole at a charge of +1 is bound hardly more deeply, if at all, than one that traps itself in the perfect crystal, which gains 0.53 eV with its self-interaction avoided. So it may belong or pass to the host, and that charge may not be stable. In such a compound of Bi, HSE06's gap may be too wide as well as too narrow, and the levels' depths err with it.", "The remaining notes are on the crystal's structure and ground state.", "Without spin–orbit coupling, a wide gap in r²SCAN of an oxide of Bi is typically within about 10% of the measured edge of absorption."]}, "run_times": {"this_property": ["Our DFT code, r²SCAN single point (20 atoms, 36 k-points): 14 s on 4 vCPUs (AMD EPYC).", "Our DFT code, HSE06 single point with band energies (20 atoms, 36 k-points, bands at 2 k-points): 82 s on 16 vCPUs (AMD EPYC).", "Our DFT code, r²SCAN single point with band energies (20 atoms, 64 k-points, bands at 4 k-points): 23 s on 4 vCPUs (AMD EPYC).", "Our DFT code, r²SCAN DFPT Γ-point phonons, permittivity and Born charges with their ground state (20 atoms, 36 k-points, further k-points of its own for the field's response): 98 s on 4 vCPUs (AMD EPYC 9R45).", "pydefect, finite-size charge corrections, 19 runs: 2 to 4 s each on 4 vCPUs, summing to 43 s.", "Its runs, timed or not, include those on the perfect crystal, and the semilocal search for the defect's structures."]}}